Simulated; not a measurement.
{"formula": "AlTi3N2", "space_group": "P6_3/mmc", "property": "phonon-limited electrical resistivity", "method": {"name": "Harmonic phonons and their coupling to the electrons by linear response in r²SCAN, without spin–orbit coupling, and then the Boltzmann equation, whose result our own script scales to the converged plasma energy", "program": "dft", "known_error": "In our tests it gave 0.35 to 1.6 times the measured resistivities of 37 compounds, and typically 0.85 times."}, "notes": ["The mesh of phonons stands for a supercell 12 Å wide. The electrons' smearing of 0.4 eV, with which the phonons were calculated, can hide a weak charge-density wave. For the sums over the Fermi surface, the phonons and their coupling were interpolated onto a much denser mesh.", "The resistivity that is given without an axis is the inverse of the conductivity's mean over directions, the mean free path is a mean too, and the plasma energy a root mean square.", "In our tests on 20 superconductors, λ in r²SCAN was typically 1.5 times the value inferred from experiment."], "caution": "Some of these results are doubtful; see the notes after them.", "structure": {"cell": {"a": 2.981, "c": 18.476}, "sites": [["Al", "2b", 0, 0, 0.25], ["Ti", "2a", 0, 0, 0], ["Ti", "4f", "1/3", "2/3", 0.1294], ["N", "4f", "1/3", "2/3", 0.5673]], "relaxed_in": "r²SCAN", "starting_structure": "a calculated one, made by putting other elements into a structure from the Materials Project or the Crystallography Open Database and relaxing it with the learned potential PET-OMat"}, "values": {"resistivity_300K_microohm_cm": 64, "resistivity_by_axis_300K_microohm_cm": {"a": 61, "c": 72}, "resistivity_rise_300K_percent_per_K": 0.47, "resistivity_77K_microohm_cm": 3.7, "resistivity_of_8nm_wire_along_best_of_three_axes_300K_microohm_cm": 78, "current_weighted_mean_free_path_300K_nm": 3.6, "drude_lifetime_300K_fs": 10, "electronic_thermal_conductivity_by_wiedemann_franz_300K_W_per_m_K": 11, "plasma_energy_eV": 2.7, "plasma_energy_by_axis_eV": {"a": 2.9, "c": 2.4}, "root_mean_square_fermi_speed_1e6_m_per_s": 0.26, "states_of_both_spins_at_fermi_level_per_eV_per_atom": 0.48, "electron_phonon_coupling_lambda": 0.52, "transport_electron_phonon_coupling": 0.52, "phonon_energy_below_which_half_of_the_transport_coupling_lies_meV": 35, "phonon_energy_below_which_half_of_the_resistivity_at_77K_lies_meV": 26}, "ground_state": {"method": "r²SCAN", "program": "dft", "energy_above_hull_meV_per_atom": 15, "magnetic_order": "none"}, "notes_on_the_results": {"notes": ["In μΩ cm, the resistivity is 1207 times the transport coupling, λ_tr, over the square of the plasma energy in eV, times 0.79 for how fully 300 K excites the phonons, and times 0.96 for the rest: the current favours the states that scatter least, and the bands change within kT of the Fermi level. The rise with temperature and the value at 77 K are by Ziman's formula, which at 77 K lay 10 to 80% above the full Boltzmann equation in our tests.", "The wire is a square one along a, the best of three directions at right angles, whose walls scatter every electron diffusely. Wires in other directions may differ: in our two tests on cubic metals, they gave up to 7% more in NiAl, and about twice as much in ReO₃.", "The mean free path isn't scaled to the converged plasma energy, and its convergence with the mesh for the Fermi surface wasn't checked. With an eighth of the points on the mesh for the Fermi surface, the resistivity comes out within 1%, and the wire's differs by 1%. The full mesh's density of states is within 3% of the converged one. The phonons' own mesh wasn't refined. At q = (0, 0, 0.5) and q = (0.5, 0, 0.5) in the reciprocal axes of the cell that is given, where a distortion would double the primitive cell, the phonons are merely interpolated, so an instability there could be missed."]}, "run_times": {"this_property": ["r²SCAN single point, 2 runs (12 atoms): 9 s (128 k-points) and 13 s (867 k-points) on 4 vCPUs.", "r²SCAN relaxation (12 atoms, 294 k-points, 4 steps): 17 s on 4 vCPUs (AMD EPYC).", "r²SCAN DFPT electron–phonon coupling with its ground state, Boltzmann resistivity and Eliashberg equations (12 atoms, 432 k-points, 16-point q-mesh, 8,192-point fine k- and q-mesh): 29 min on 60 vCPUs (AMD EPYC).", "Together these used 29 vCPU-hours."]}}